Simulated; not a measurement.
{"formula": "Ar", "space_group": "Fm-3m", "property": "Bader charges", "method": {"name": "r²SCAN+rVV10, with Bader's analysis of the density", "program": "our DFT code", "known_error": "In our tests on over 100 crystals, our DFT code's and VASP's mean charges of an element differed by 0.01 e in the median, and by about 0.3 e at most, in perchlorates, where our DFT code's match a calculation with all the electrons."}, "notes": ["A Bader charge is not an oxidation state: in a salt it's usually smaller, and in an alloy it also counts how the atoms share the space.", "Our own script averages the atoms' charges, and gives any maximum of the density on a bond between two like atoms of a non-metal or metalloid to those atoms.", "The remaining notes are on the crystal's structure and ground state.", "In a crystal of molecules, the gap in r²SCAN+rVV10 was typically 35 to 45% narrower than by G₀W₀ in our tests."], "structure": {"cell": {"a": 5.184}, "sites": [["Ar", "4a", 0, 0, 0]], "relaxed_in": "r²SCAN+rVV10", "starting_structure": "a measured one from the Crystallography Open Database"}, "values": {"mean_charges_e": {"Ar": 0.0}, "mean_basin_volumes_Å3": {"Ar": 33.8}}, "ground_state": {"method": "r²SCAN+rVV10", "program": "our DFT code", "energy_above_hull_meV_per_atom": 0, "magnetic_order": "none"}, "notes_on_the_results": {"notes": ["The basins leave out 3% of the cell, where the density is under 0.001 electrons per bohr³."]}, "run_times": {"this_property": ["Our DFT code, r²SCAN+rVV10 single point with Bader charges (1 atom, 10×10×10 k-mesh): 2 s on 4 vCPUs (AMD EPYC)."]}}